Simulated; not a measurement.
{"material": "Pnnm Zr₂Se(010) on P4/mmm NbIr(101)", "family": "joints between two conductors", "design": {"substrate": "NbIr", "film": "Zr2Se", "fit": 1}, "method": "One abrupt interface between two stoichiometric slabs in vacuum, at 0 K, with the film strained to the substrate. Indices are on the axes of each space group's standard setting. Each crystal was relaxed beforehand in r²SCAN+rVV10 in VASP. The learned potential PET-MAD ranked its faces and endings, and with D3 chose the arrangement, and but for magnetic metals and some other magnets set the film's thinning and inner displacements and each slab's far face, which DFT holds as they are. r²SCAN+rVV10 in our DFT code (PAW, 480 eV, dipole correction) relaxed up to 6 Å on each side of the interface, and the same atoms of each slab alone, for up to three pairs of endings. The values are those of the pair with the highest work of separation less the cost of its two cuts, which is the potential's less what the bare slabs gain in DFT.", "check_against_measurements": {"summary": "The works were compared with published values for 30 pairs. The 6 pairs of solid elements, whose values rest on estimated surface energies, were 0.27 J/m² off (root mean square), but the 24 of a metal on a carbide, nitride or boride, mostly measured as liquid drops and then raised by 28% (the median by which the solid metals' calculated surface energies exceed their liquids' measured surface tensions), were 1.3 J/m² too high on average, and their differences hardly beat predicting none (1.15 against 1.26 J/m²). The work functions of 41 faces, nearly all of elements, were 0.31 eV off, and 0.11 eV too low on average. Works between other compounds, and the distance, are unchecked. About a fifth of the library was added after this comparison: most of its magnets, ordered alloys and semimetals, every crystal of over 24 atoms, and those with Pr, Nd or a noble gas.", "properties": {"work of separation": {"bar": "missed, with an error in a change of 1.18 J/m², against a bar of 0.45 and 1.44 for predicting no change", "least_change_taken_as_resolved": "1.45 J/m²"}, "contact potential": {"bar": "missed, with an error in a change of 0.41 eV, against a bar of 0.30 and 0.82 for predicting no change", "least_change_taken_as_resolved": "0.45 eV"}}}, "warnings": ["Only those faces of Zr₂Se that have small cells were tried, so it may have one of lower energy.", "Nothing tests how far the two crystals would react in time, or whether this interface could be grown. Other faces, endings or oxygen contents can give very different values."], "substrate": {"formula": "NbIr", "space_group": "P4/mmm", "lattice_lengths_A": [2.853, 2.853, 3.857], "face": "(101)", "cells_in_the_ending": 1, "outer_planes_before_relaxing": "NbIr, NbIr at 2.3 Å", "on_the_relaxed_bare_face": "each element's outermost atom lies at a depth of 0.0 Å for Nb and 0.3 Å for Ir", "bare_work_function_eV": 4.32}, "film": {"formula": "Zr2Se", "space_group": "Pnnm", "lattice_lengths_A": [12.661, 15.819, 3.618], "face": "(010)", "cells_in_the_ending": 1, "outer_planes_before_relaxing": "ZrSe, Zr₂ at 0.7 Å, ZrSe at 1.4 Å, Se at 2.3 Å", "on_the_relaxed_bare_face": "each element's outermost atom lies at a depth of 0.0 Å for Se and 0.2 Å for Zr", "note": "The lattice lengths are the unstrained crystal's, and the bare levels the strained film's.", "bare_work_function_eV": 3.66}, "fit": "2 cells of Zr₂Se(010) on 7 of NbIr(101), with [001] along [12-1], in 95.8 Å² and 156 atoms; the film is strained by +3.9% and +0.6% in the plane and −2.0% along its normal", "values": {"work_of_separation_J_per_m2": 3.33, "shortest_distance_across_A": 2.42, "contact_potential_eV": -0.66}, "standard_errors": {}, "definitions": {"work_of_separation_J_per_m2": "The energy to part the interface into two relaxed slabs, with the film still strained.", "shortest_distance_across_A": "The shortest distance between an atom of the substrate and one of the film.", "contact_potential_eV": "The film's work function less the substrate's, on the bare faces that join."}, "search": ["the learned potential PET-MAD, with D3's dispersion, relaxed 48 placings of 3 pairs of endings, and has a work of separation of 3.50 J/m² for this one", "NbIr ends, before relaxing and in one cell of its face, in NbIr, NbIr at 2.3 Å", "Zr₂Se ends, before relaxing and in one cell of its face, in ZrSe, Zr₂ at 0.7 Å, ZrSe at 1.4 Å, Se at 2.3 Å", "NbIr's (101) is (111) on the fcc-like axes that are often used for it"], "other_endings": ["in the same DFT with Zr₂Se ending in Se, Zr at 0.6 Å, Zr₂Se at 1.1 Å, Zr at 2.0 Å, which ranks 0.54 J/m² behind: contact potential −0.49 eV and work of separation 2.79 J/m², with a bare work function of 3.82 eV for Zr₂Se and Se–Ir nearest across (its joined cell's furthest atom, of Zr, moved 0.48 Å)", "in the same DFT with Zr₂Se ending in Se, Zr at 0.6 Å, Zr at 1.4 Å, Se at 2.2 Å (the cut goes through a plane of Zr₂, and leaves it partly filled, with Zr), which ranks 1.11 J/m² behind: contact potential −0.73 eV and work of separation 2.16 J/m², with a bare work function of 3.58 eV for Zr₂Se and Se–Ir nearest across (its joined cell's furthest atom, of Zr, moved 1.90 Å; less sure, for a rearranged joined cell)"], "bonding": "shortest distance across 2.42 Å (Se–Ir, the film's atom first); contacts within 1.17 times their covalent radii and 0.7 Å of both atoms' shortest: Se–Ir 2.1 per nm² at 2.42–2.78 Å, Zr–Ir 11.5 per nm² at 2.55–3.46 Å, Zr–Nb 10.4 per nm² at 2.61–3.39 Å, Se–Nb 4.2 per nm² at 2.65–3.28 Å", "structure": {"cell_A": [[-5.706, 4.797, 0.0], [-8.559, -9.595, 0.0], [0.0, 0.0, 43.2]], "symbols": "Nb Ir Nb Ir Nb Ir Nb Ir Nb Ir Nb Ir Nb Ir Nb Ir Nb Ir Nb Ir Nb Ir Nb Ir Nb Ir Nb Ir Nb Ir Nb Ir Nb Ir Nb Ir Nb Ir Nb Ir Nb Ir Nb Ir Nb Ir Nb Ir Nb Ir Nb Ir Nb Ir Nb Ir Nb Ir Nb Ir Nb Ir Nb Ir Nb Ir Nb Ir Nb Ir Nb Ir Nb Ir Nb Ir Nb Ir Nb Ir Nb Ir Nb Ir Se Zr Zr Se Zr Zr Zr Zr Se Zr Zr Se Zr Se Zr Zr Se Zr Se Zr Zr Se Zr Zr Zr Zr Se Zr Zr Se Zr Se Zr Zr Se Zr Se Zr Zr Se Zr Zr Zr Zr Se Zr Zr Se Zr Se Zr Zr Se Zr Se Zr Zr Se Zr Zr Zr Zr Se Zr Zr Se Zr Se Zr Zr Se Zr", "substrate_atoms": 84, "positions_from_the_learned_potential_A": [[-11.41, -4.42, 7.58], [-9.98, -2.03, 7.78], [-11.41, -1.98, 10.03], [-9.99, -4.34, 9.8], [-5.71, -5.09, 12.25], [-9.99, -2.69, 12.25], [-11.41, -3.39, 14.54], [-9.99, -0.99, 14.54], [-5.86, -6.43, 16.85], [-10.02, -4.03, 16.82], [-11.28, -4.6, 19.15], [-10.13, -2.12, 19.08], [-8.56, -4.42, 7.58], [-7.13, -2.03, 7.78], [-8.56, -1.98, 10.03], [-7.13, -4.34, 9.8], [-8.56, -0.29, 12.25], [-7.13, -2.69, 12.25], [-8.56, -3.39, 14.54], [-7.13, -0.99, 14.54], [-8.72, -1.63, 16.82], [-7.2, -3.96, 16.74], [-8.52, -4.62, 19.05], [-7.19, -1.94, 18.98], [-8.56, 0.37, 7.58], [-7.13, 2.77, 7.78], [-2.85, -1.98, 10.03], [-7.13, 0.45, 9.8], [-2.85, -0.29, 12.25], [-7.13, 2.11, 12.25], [-8.56, 1.4, 14.54], [-1.43, -0.99, 14.54], [-2.63, -1.74, 16.82], [-7.14, 0.57, 17.09], [-8.77, 0.22, 19.4], [-7.16, 2.38, 19.43], [-5.71, -4.42, 7.58], [-4.27, -2.03, 7.78], [-5.71, -1.98, 10.03], [-4.28, -4.34, 9.8], [-5.71, -0.29, 12.25], [-4.28, -2.69, 12.25], [-5.71, -3.39, 14.54], [-4.28, -0.99, 14.54], [-5.67, -1.63, 16.68], [-4.24, -4.05, 16.83], [-5.83, -4.27, 18.87], [-4.27, -2.07, 18.94], [-5.71, 0.37, 7.58], [-4.27, 2.77, 7.78], [-5.71, 2.82, 10.03], [-4.28, 0.45, 9.8], [-5.71, 4.51, 12.25], [-4.28, 2.11, 12.25], [-5.71, 1.4, 14.54], [-12.84, -5.79, 14.54], [-5.63, 3.01, 16.89], [-4.22, 0.58, 17.02], [-5.56, 0.2, 19.36], [-4.17, 2.37, 19.18], [-2.85, 0.37, 7.58], [-9.98, -6.82, 7.78], [-11.41, -6.78, 10.03], [-1.43, 0.45, 9.8], [-11.41, -5.09, 12.25], [-9.99, -7.49, 12.25], [-2.85, 1.4, 14.54], [-9.99, -5.79, 14.54], [-11.43, -6.5, 16.87], [-1.38, 0.64, 16.9], [-2.57, 0.0, 19.31], [-9.94, -7.1, 19.05], [-8.56, -9.22, 7.58], [-7.13, -6.82, 7.78], [-8.56, -6.78, 10.03], [-12.84, -4.34, 9.8], [-8.56, -5.09, 12.25], [-7.13, -7.49, 12.25], [-8.56, -8.19, 14.54], [-7.13, -5.79, 14.54], [-8.6, -6.46, 16.87], [-12.83, -4.09, 16.87], [-14.06, -4.75, 19.14], [-7.16, -7.02, 19.29], [-4.47, -0.23, 35.62], [-6.2, -2.18, 34.78], [-8.16, -7.21, 34.52], [-8.19, -4.43, 34.6], [-2.79, 1.61, 34.48], [-3.27, -1.71, 33.62], [-5.91, -4.66, 32.97], [-9.28, -5.62, 32.14], [-3.84, 0.48, 32.0], [-1.06, 0.81, 32.13], [-5.78, -1.72, 31.64], [-7.6, -3.8, 30.96], [-2.96, -1.33, 30.17], [-8.27, -7.3, 30.11], [-2.45, 1.99, 29.51], [-5.3, -4.01, 29.4], [-5.42, -1.3, 28.8], [-8.66, -4.94, 28.74], [-1.9, -0.22, 27.92], [-8.65, -7.73, 27.26], [-6.79, -2.84, 26.81], [-6.73, -5.58, 26.85], [-3.61, -2.06, 26.79], [-3.09, 1.29, 25.89], [-9.06, -5.37, 25.28], [-5.57, -4.39, 24.45], [-2.5, -0.85, 24.11], [-5.24, -1.19, 24.39], [-9.17, -8.28, 24.0], [-7.35, -6.19, 23.38], [-3.6, 0.89, 22.17], [-6.46, -2.75, 22.47], [-3.83, -2.32, 21.54], [-9.48, -5.93, 21.62], [-9.58, -8.61, 21.31], [-6.07, -5.39, 21.2], [-7.32, 2.16, 35.62], [-9.05, 0.22, 34.78], [-11.01, -4.81, 34.52], [-11.04, -2.03, 34.6], [-5.64, 4.01, 34.48], [-6.13, 0.69, 33.62], [-8.77, -2.27, 32.97], [-12.13, -3.23, 32.14], [-6.69, 2.88, 32.0], [-3.91, 3.21, 32.13], [-8.63, 0.68, 31.64], [-10.45, -1.41, 30.96], [-5.81, 1.06, 30.17], [-11.12, -4.9, 30.11], [-5.3, 4.39, 29.51], [-8.16, -1.61, 29.4], [-8.27, 1.09, 28.8], [-11.51, -2.54, 28.74], [-4.75, 2.18, 27.92], [-11.5, -5.33, 27.26], [-9.65, -0.45, 26.81], [-9.58, -3.18, 26.85], [-6.46, 0.34, 26.79], [-5.95, 3.7, 25.89], [-11.89, -2.99, 25.27], [-8.42, -1.97, 24.43], [-5.4, 1.54, 24.18], [-8.14, 1.23, 24.35], [-12.01, -5.91, 23.99], [-10.17, -3.81, 23.29], [-6.37, 3.19, 21.99], [-9.39, -0.25, 22.4], [-6.74, -0.04, 21.9], [-12.52, -3.54, 21.78], [-12.25, -6.09, 21.27], [-8.83, -2.72, 21.18]], "relaxed_positions_A": [[-11.41, -4.42, 7.58], [-9.98, -2.03, 7.78], [-11.41, -1.98, 10.03], [-9.99, -4.34, 9.8], [-5.71, -5.09, 12.25], [-9.99, -2.69, 12.25], [-11.41, -3.39, 14.54], [-9.99, -0.99, 14.54], [-5.83, -6.43, 16.89], [-10.02, -4.07, 16.82], [-11.28, -4.63, 19.12], [-10.15, -2.16, 19.15], [-8.56, -4.42, 7.58], [-7.13, -2.03, 7.78], [-8.56, -1.98, 10.03], [-7.13, -4.34, 9.8], [-8.56, -0.29, 12.25], [-7.13, -2.69, 12.25], [-8.56, -3.39, 14.54], [-7.13, -0.99, 14.54], [-8.74, -1.68, 16.8], [-7.18, -4.01, 16.74], [-8.48, -4.63, 19.06], [-7.21, -1.94, 18.98], [-8.56, 0.37, 7.58], [-7.13, 2.77, 7.78], [-2.85, -1.98, 10.03], [-7.13, 0.45, 9.8], [-2.85, -0.29, 12.25], [-7.13, 2.11, 12.25], [-8.56, 1.4, 14.54], [-1.43, -0.99, 14.54], [-2.63, -1.75, 16.81], [-7.14, 0.57, 17.07], [-8.82, 0.21, 19.28], [-7.2, 2.33, 19.45], [-5.71, -4.42, 7.58], [-4.27, -2.03, 7.78], [-5.71, -1.98, 10.03], [-4.28, -4.34, 9.8], [-5.71, -0.29, 12.25], [-4.28, -2.69, 12.25], [-5.71, -3.39, 14.54], [-4.28, -0.99, 14.54], [-5.7, -1.68, 16.68], [-4.25, -4.07, 16.83], [-5.82, -4.25, 18.95], [-4.27, -2.03, 18.91], [-5.71, 0.37, 7.58], [-4.27, 2.77, 7.78], [-5.71, 2.82, 10.03], [-4.28, 0.45, 9.8], [-5.71, 4.51, 12.25], [-4.28, 2.11, 12.25], [-5.71, 1.4, 14.54], [-12.84, -5.79, 14.54], [-5.64, 2.99, 16.91], [-4.23, 0.55, 17.01], [-5.58, 0.21, 19.35], [-4.16, 2.33, 19.18], [-2.85, 0.37, 7.58], [-9.98, -6.82, 7.78], [-11.41, -6.78, 10.03], [-1.43, 0.45, 9.8], [-11.41, -5.09, 12.25], [-9.99, -7.49, 12.25], [-2.85, 1.4, 14.54], [-9.99, -5.79, 14.54], [-11.48, -6.54, 16.86], [-1.38, 0.63, 16.9], [-2.55, 0.01, 19.3], [-9.94, -7.13, 19.02], [-8.56, -9.22, 7.58], [-7.13, -6.82, 7.78], [-8.56, -6.78, 10.03], [-12.84, -4.34, 9.8], [-8.56, -5.09, 12.25], [-7.13, -7.49, 12.25], [-8.56, -8.19, 14.54], [-7.13, -5.79, 14.54], [-8.6, -6.48, 16.85], [-12.83, -4.08, 16.85], [-14.05, -4.81, 19.14], [-7.18, -7.01, 19.27], [-4.44, -0.27, 35.67], [-6.17, -2.22, 34.84], [-8.13, -7.25, 34.58], [-8.16, -4.46, 34.66], [-2.76, 1.57, 34.54], [-3.24, -1.75, 33.68], [-5.88, -4.7, 33.03], [-9.25, -5.66, 32.2], [-3.81, 0.45, 32.06], [-1.03, 0.78, 32.19], [-5.75, -1.76, 31.7], [-7.57, -3.84, 31.02], [-2.93, -1.37, 30.23], [-8.24, -7.34, 30.16], [-2.42, 1.95, 29.57], [-5.27, -4.04, 29.46], [-5.39, -1.34, 28.86], [-8.63, -4.97, 28.8], [-1.87, -0.26, 27.98], [-8.62, -7.76, 27.32], [-6.76, -2.88, 26.87], [-6.7, -5.62, 26.91], [-3.57, -2.1, 26.85], [-3.06, 1.26, 25.94], [-9.02, -5.39, 25.32], [-5.55, -4.43, 24.51], [-2.45, -0.87, 24.15], [-5.18, -1.22, 24.4], [-9.15, -8.33, 23.97], [-7.33, -6.23, 23.41], [-3.55, 0.86, 22.24], [-6.44, -2.79, 22.54], [-3.82, -2.38, 21.51], [-9.42, -5.98, 21.58], [-9.56, -8.67, 21.29], [-6.01, -5.52, 21.22], [-7.29, 2.13, 35.67], [-9.02, 0.18, 34.84], [-10.98, -4.85, 34.58], [-11.01, -2.07, 34.66], [-5.61, 3.97, 34.54], [-6.1, 0.65, 33.68], [-8.74, -2.3, 33.03], [-12.1, -3.26, 32.2], [-6.66, 2.84, 32.06], [-3.88, 3.18, 32.19], [-8.6, 0.64, 31.7], [-10.42, -1.44, 31.02], [-5.78, 1.03, 30.23], [-11.09, -4.94, 30.16], [-5.27, 4.35, 29.57], [-8.13, -1.64, 29.46], [-8.24, 1.06, 28.86], [-11.48, -2.57, 28.8], [-4.72, 2.14, 27.98], [-11.47, -5.37, 27.32], [-9.61, -0.48, 26.87], [-9.55, -3.22, 26.91], [-6.43, 0.3, 26.85], [-5.93, 3.65, 25.92], [-11.85, -3.01, 25.31], [-8.41, -2.02, 24.5], [-5.36, 1.51, 24.23], [-8.09, 1.22, 24.34], [-11.99, -5.94, 23.98], [-10.14, -3.86, 23.3], [-6.29, 3.1, 21.97], [-9.36, -0.3, 22.48], [-6.7, -0.05, 21.91], [-12.52, -3.6, 21.76], [-12.18, -6.14, 21.26], [-8.76, -2.72, 21.21]], "largest_force_eV_per_A": 0.061}, "run_times": ["structure search with the learned potential PET-MAD and D3 (156 atoms): 391 s on 16 vCPUs (AMD EPYC).", "r²SCAN+rVV10 relaxation of a slab in our DFT code, 7 runs (72 to 156 atoms): 122 to 851 s each on 16 vCPUs (Intel Xeon).", "r²SCAN+rVV10 single point of a slab in our DFT code, 3 runs (156 atoms): 350 to 382 s each on 60 vCPUs (Intel Xeon).", "r²SCAN+rVV10 single point of a slab in our DFT code, 4 runs (72 to 84 atoms): 57 to 193 s each on 16 vCPUs (Intel Xeon)."]}